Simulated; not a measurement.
{"formula": "Nb2SnC", "space_group": "P6_3/mmc", "property": "the elastic constants, and the bulk, shear and Young's moduli", "method": {"name": "small strains, starting from the crystal as relaxed in rev-vdW-DF2", "program": "VASP 6.6.1", "run_in": "rev-vdW-DF2", "as_run": ["VASP strained the relaxed crystal, in rev-vdW-DF2."], "in_general": "The cell is strained slightly along each independent direction, its atoms are relaxed, and the elastic constants are read from the stresses, in the ground state's own method and magnetic order. The moduli are Hill's means for a dense polycrystal at 0 K. They say how a perfect crystal gives at first, and nothing of when it yields or breaks. Our DFT code, VASP or ABINIT gives the forces and stresses, and our own scripts fit the constants to them. Outside our DFT code they also relax the atoms, and they correct VASP's stress for its cutoff."}, "notes": ["VASP strained the relaxed crystal, in rev-vdW-DF2."], "structure": {"cell": {"a": 3.258, "c": 13.789}, "sites": [["Nb", "4f", "1/3", "2/3", 0.5827], ["Sn", "2c", "1/3", "2/3", 0.25], ["C", "2a", 0, 0, 0]], "relaxed_in": "rev-vdW-DF2", "starting_structure": "a calculated one from the Materials Project"}, "values": {"bulk_modulus_in_GPa": 168, "shear_modulus_in_GPa": 84, "Young's_modulus_in_GPa": 216}, "notes_on_the_results": {"notes": ["Elastic constants in GPa (atoms relaxed under strains of about 2%, x along a and y in the plane of a and b): C₁₁ = 261, C₁₂ = 102, C₁₃ = 132, C₃₃ = 261, C₄₄ = 105.", "A polycrystal, by Hill's mean: bulk modulus 168 GPa, shear modulus 83.9 GPa, Young's modulus 216 GPa, Poisson's ratio 0.29."]}, "run_times": {"this_calculation": ["The learned potential PET-OMat, finite-difference Hessian to precondition DFT's relaxation, 4 runs (8 atoms): 8 to 9 s each on 4 vCPUs (AMD EPYC), summing to 33 s.", "VASP, rev-vdW-DF2 relaxation in a fixed cell for the elastic constants, 4 runs (8 atoms, 2,205 k-points): from 5.3 min (2 steps) to 55 min (3 steps) on 16 vCPUs (AMD EPYC), summing to 1.9 h.", "Together these used 31 vCPU-hours."]}}